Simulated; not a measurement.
{"film": "amorphous In–Ga–Zn oxide (In:Ga:Zn = 3:2:1)", "defect": "an oxygen vacancy", "method": "Plane-wave PAW DFT in VASP 6.6.1, with the potentials In_d, Ga_d_GW, Zn, O and H, at 450 eV, in a periodic amorphous cell of about 72 metal atoms, made self-consistent at the one k-point (¼, ¼, ¼). Each run begins with a rough one in PBEsol, which in a charged cell gives a BRMIX warning, as it starts from neutral atoms. Every run is a single point at a structure that r²SCAN relaxed in our DFT code, in a cell that a learned potential had quenched. A defect's structure is a minimum from a search about one site. It needn't be the lowest there, nor its charge the stable one. The cell has one defect for about 100 O, and a uniform background cancels any charge. Its O are matched to the perfect film's by the least movement, which also names any vacant site, and a distance from the defect is from the nearest of that site and its H. r²SCAN and LAK are meta-GGAs, and HSE06 is a screened hybrid. A shift is a core electron's binding energy, as XPS sees it, less its element's mean in the perfect cell. An initial-state shift has no hole, and is that of the depth of r²SCAN's 1s level, for the metals too. A shift with the hole comes from the cost in total energy of taking an electron from one atom's O 1s, In 3d, Ga 2p or Zn 2p shell and out of the cell, while the valence electrons relax, without spin, and the atoms and the other core electrons are held. That cost less the 1s level's depth is set against its mean over eight O, or two atoms of that metal, drawn at random from the perfect cell, and the difference is added to the initial-state shift. A defect's cell is aligned with the perfect one on the levels of the half of the atoms that lie furthest from the defect. The atoms described are any hydroxyl's O, the nearest metal to any H on metal and, where electrons are trapped, the nearby metal or pair of metals whose spheres gain most s electrons in r²SCAN. Beside an H, those must also match the metals that hold the electrons in our DFT code. If that leaves no O or no metal, the most changed one is added, which is that within 4 Å whose 1s level the defect moves most, up or down. In, Ga and Zn count as bonded to O within 2.65, 2.35 and 2.5 Å, and to H within 2.45, 2.2 and 2.25, and H to O within 1.3.", "film's_making": "The film is modelled by 8 cubic, periodic and stoichiometric cells of 174 atoms, with no surface and no hydrogen of their own. A learned potential cooled each from a melt, at 10 K/ps from 1,900 to 700 K, at no pressure. r²SCAN relaxed the cells to zero pressure, though a cube keeps a shear stress of about 1 GPa, and aged them: it put a vacancy (neutral, and +2) or a proton at each O, or a hydride beside each metal atom, relaxed, undid that and relaxed again, and kept any form that was over 0.04 eV lower with no O–O or metal–metal bond. A wider search can still find lower ones. A sputtered or ALD film isn't made so, and its structure may differ.", "known_errors": "An initial-state shift can have the wrong sign beside a defect: in our first 450 or so defects, r²SCAN's hole added 0.4 to 1.0 eV at a hydroxyl, and took 0.3 to 1.0 eV from a metal with trapped electrons, 0.2 ± 0.1 from a hydride's metal and 0.1 ± 0.2 from an O beside a vacancy. Beside a charged defect that was alone, with no free carriers, the shifts would be roughly 0.2 eV higher for each positive charge and lower for each negative one, which can be 100% of them, and that isn't added. The few drawn atoms leave the zero of the shifts with a hole unsure by about 0.04 eV, or 8% of a shift of 0.5 eV. In five defects' cells, a cutoff of 600 eV or four k-points moved r²SCAN's shifts by at most 0.01 eV, or 2% of their mean size. Between gases, such shifts were within about 5% of those of PySCF with all electrons, though each metal had only two or three gases. No larger cell was tried, and no second code has repeated a film.", "lab_check": "Against hydroxyls' measured O 1s shifts in eight crystalline hydroxides and oxyhydroxides, r²SCAN's were 14% (0.16 eV) off on average, mostly too small, which passes our bar of 25%. LAK's and HSE06's were 12% off. In amorphous InGaZnO₄, ZnGa₂O₄ and ZnAl₂O₄, seven separations of O 1s from a metal's line, less the same in that metal's own oxide, were 92% (0.23 eV) off in r²SCAN, which misses that bar, though the sources themselves scatter by 0.1 to 0.3 eV. The shifts of metal–metal bonds in GaSe and InSe had the right sign and were 33% too small, but are too few for a test. No shift at a vacancy or a hydride was checked.", "series": "XPS shifts: oxygen vacancies in amorphous In–Ga–Zn oxide (In:Ga:Zn = 3:2:1)", "cell": {"name": "cell 3, site 129", "atoms_with_no_defect": "In36 Ga24 Zn12 O102", "side_Å": 12.99, "film's_density_g/cm³": 6.15}, "charge": "+2", "metals_about_the_vacant_site_in_the_perfect_film": "InGa2", "atoms_within_4_Å_of_the_defect_or_described_below,_by_their_numbers_in_this_cell,_xyz_in_Å": "the vacant site: 0.00 0.00 0.00; O 149: 0.44 -1.20 -1.42; O 101: 0.33 1.43 1.30; In 6: -1.19 -1.94 -0.12; Ga 47: -1.29 0.76 1.75; Ga 56: 0.77 0.53 -2.17; O 90: -0.02 1.97 -1.44; O 109: -2.42 -0.55 0.88; O 79: 2.37 -1.19 0.60; In 34: 2.33 0.66 1.51; O 119: -0.17 -2.64 1.52; O 141: -0.98 -0.34 3.20; O 166: 2.74 1.94 -0.15; In 12: 1.02 3.23 0.26; In 2: 2.70 -1.59 -1.43; O 88: -2.04 -1.96 -2.05; Zn 60: -2.06 2.23 -1.80; Ga 48: 0.25 -1.76 3.08; O 165: 2.52 0.21 -2.66; O 110: -2.74 1.93 1.55; In 23: -0.35 -2.00 -3.30; O 130: 0.12 0.07 -3.94; Zn 61: -3.92 0.64 0.23", "about_this_form": ["The film doesn't go back once this defect is undone, so its changes include a lasting rearrangement."], "atoms": [{"line": "O 1s of atom 166", "is": "the most changed O within 4 Å", "neighbours_(and_how_many_O_each_metal_has)": "Ga at 1.82 Å (4 O), In at 2.13 Å (6 O), In at 2.19 Å (6 O)", "from_the_defect_Å": 3.36, "in_the_perfect_film": "Ga at 1.90 Å (4 O), Ga at 1.99 Å (4 O), In at 2.26 Å (6 O), In at 2.41 Å (6 O)", "moved_from_there_Å": 0.26, "initial-state_shift_in_r²SCAN_eV": -0.12, "of_which_the_change_from_the_perfect_film_eV": -0.86, "shift_with_the_hole_eV": {"r²SCAN": -0.12, "LAK": -0.1, "HSE06": -0.13}}, {"line": "In 3d of atom 6", "is": "the most changed metal within 4 Å", "neighbours": "O at 2.05, 2.11, 2.11, 2.22 and 2.26 Å; nearest metal Ga at 2.91 Å", "from_the_defect_Å": 2.28, "in_the_perfect_film": "O at 2.06, 2.07, 2.13, 2.14 and 2.17 Å; nearest metal Ga at 3.11 Å", "moved_from_there_Å": 0.33, "initial-state_shift_in_r²SCAN_eV": 0.56, "of_which_the_change_from_the_perfect_film_eV": 0.61, "shift_with_the_hole_eV": {"r²SCAN": 0.51, "LAK": 0.5, "HSE06": 0.58}}], "other_atoms_within_4_Å": {"columns": "the atom (and its neighbours), its distance from the defect in Å, its initial-state shift in r²SCAN, and the change in that from the perfect film, in eV", "rows": ["O 149 (In3Ga, was In4) 1.91 0.57 0.67", "O 101 (In2Ga) 1.96 0.07 0.54", "Ga 47 (4 O, was 5 O) 2.30 0.36 0.46", "Ga 56 (4 O) 2.36 0.35 0.01", "O 90 (InGaZn2) 2.44 0.44 0.23", "O 109 (In2GaZn) 2.64 0.75 0.80", "O 79 (In2Ga) 2.72 -0.18 0.07", "In 34 (6 O) 2.85 0.10 -0.22", "O 119 (In2Ga) 3.05 0.28 0.16", "O 141 (InGa2) 3.36 0.15 0.29", "In 12 (6 O) 3.39 -0.27 0.03", "In 2 (5 O) 3.45 0.00 0.14", "O 88 (In2Ga) 3.50 0.18 -0.17", "Zn 60 (4 O) 3.53 -0.03 0.07", "Ga 48 (4 O) 3.56 0.07 0.17", "O 165 (In2Ga) 3.67 0.03 -0.05", "O 110 (Ga2Zn2, was Ga2Zn) 3.69 0.82 0.77", "In 23 (6 O) 3.88 0.13 -0.04", "O 130 (In3Ga, was In3) 3.94 0.69 0.75", "Zn 61 (4 O) 3.98 0.35 0.15"]}, "initial-state_shifts_in_r²SCAN_of_the_cell's_101_O": {"mean_change_from_the_perfect_film_of_the_12_within_4_Å_eV": 0.27, "greatest_eV": {"here": 0.82, "at_the_same_sites_in_the_perfect_film": 0.74}, "number_over_+0.8_eV": {"here": 1, "at_the_same_sites_in_the_perfect_film": 0}}, "rough_addition_to_the_shifts_beside_the_defect_if_it_were_alone,_with_no_background_or_free_carriers,_as_a_point_charge_in_the_film's_calculated_static_permittivity_eV": 0.37, "mean_seconds_for_one_hole_on_16_vCPUs,_with_the_last_two_starting_from_r²SCAN's_orbitals": {"the start in PBEsol": 268, "r²SCAN": 383, "LAK": 491, "HSE06": 2800}, "run_times": ["r²SCAN ground state, with core levels and field gradients, in VASP, 2 runs (173 to 174 atoms): 766 to 928 s each on 16 vCPUs (AMD EPYC).", "single points with a core hole in r²SCAN, then LAK, then HSE06, in VASP, 2 runs (173 atoms): 3,555 to 4,333 s each on 16 vCPUs (AMD EPYC, Intel Xeon).", "LAK ground state, with core levels and field gradients, in VASP (173 atoms): 713 s on 16 vCPUs (Intel Xeon).", "HSE06 ground state, with core levels and field gradients, in VASP (173 atoms): 4,627 s on 16 vCPUs (AMD EPYC)."]}